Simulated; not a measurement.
{"formula": "Li2Fe(SO4)2", "space_group": "P2_1/c", "property": "orbital make-up of the electronic states", "method": {"name": "r²SCAN+U (U = 2.5 eV on Fe), with Löwdin's projections of the states", "program": "our DFT code", "known_error": "In our tests on eleven compounds of Cr to Ni, VASP's U, which acts on other orbitals than our DFT code's, gave the d states 1 to 9 points more of the valence edge, in one made the lowest empty state another band's, and moved the d states' centre up by up to 0.4 eV and the anion's p down by up to 0.6 in the five where those were compared, while another choice of orbitals often changes a share by 10 to 60% of itself."}, "notes": ["Our DFT code projects the states on free atoms' orbitals, made orthogonal by Löwdin's method, and our own script averages over energy, so counts and shares are approximate.", "A shell's centre is the mean energy of the middle 80% of its filled states, over all its element's atoms, and its marks are the means around their 10% and 90% points. Its count includes its share of the bonds, so a formally empty shell has one too.", "What a shell has below the lowest energy that is counted, as in the 2s bands of N, O and F, is left out, so its count can be short.", "Energies are from the valence-band top, and states are counted down to −12 eV. A shell may have gaps between its marks, so its centre is a mean and needn't be a level. Weight in a distant band can pull a mark far out, and the centre too.", "The U lowers the filled states of the shell that it acts on and raises the empty ones, so these figures depend on its size.", "The shares of the highest filled and the lowest empty state are means over any states that are degenerate with them. Those within 0.3 eV can differ, since a flatter band nearby can outweigh that state.", "The rest of the states lies in shells that aren't named, such as most elements' outer s, or in no orbital, as between the atoms. Most metals' empty p shells aren't projected on, so their neighbours' counts and shares take in part of that weight.", "The remaining notes are on the crystal's structure and ground state.", "In our tests on oxides, the gap in r²SCAN with a U missed measured ones by 0.5 eV on average, and was about as often too wide as too narrow.", "r²SCAN+U can choose the wrong magnetic order, or give one to a crystal that really has none."], "caution": "The crystal's structure or ground state is in some doubt; see the notes after the results.", "structure": {"cell": {"a": 5.003, "b": 8.111, "c": 8.898, "beta": 121.82}, "sites": [["Li", "4e", 0.0076, 0.1327, 0.6029], ["Fe", "2a", 0, 0, 0], ["S", "4e", 0.3335, 0.6998, 0.2977], ["O", "4e", 0.1799, 0.5841, 0.1495], ["O", "4e", 0.1947, 0.6318, 0.7403], ["O", "4e", 0.2827, 0.6523, 0.4411], ["O", "4e", 0.3249, 0.205, 0.1329]], "relaxed_in": "r²SCAN+U (U = 2.5 eV on Fe)", "starting_structure": "a calculated one from the Materials Project"}, "values": {"filled_shells": {"Fe 3d": {"electrons_per_atom": 6.2, "centre_eV": -3.27, "lower_mark_eV": -6.1, "upper_mark_eV": -0.3}, "S 3p": {"electrons_per_atom": 1.2, "centre_eV": -7.84, "lower_mark_eV": -8.5, "upper_mark_eV": -5.2}, "O 2p": {"electrons_per_atom": 5.0, "centre_eV": -4.56, "lower_mark_eV": -8.6, "upper_mark_eV": -2.0}}, "shares_within_0.3_eV_of_the_valence_band_top_percent": {"Fe 3d": 90, "O 2p": 9, "the rest": 1}, "shares_within_0.3_eV_of_the_conduction_band_bottom_percent": {"Fe 3d": 95, "O 2p": 2, "S 3p": 1, "the rest": 2}, "shares_of_the_highest_filled_state_percent": {"Fe 3d": 88, "O 2p": 11, "the rest": 1}, "shares_of_the_lowest_empty_state_percent": {"Fe 3d": 95, "O 2p": 2, "S 3p": 1, "the rest": 3}}, "ground_state": {"method": "r²SCAN+U", "program": "our DFT code", "energy_above_hull_meV_per_atom": 2, "magnetic_order": "antiferromagnetic"}, "notes_on_the_results": {"notes": ["The remaining notes are on the crystal's structure and ground state.", "The electrons with a U may settle in several states, and this is the lowest that a search found in this cell."]}, "run_times": {"this_property": ["Our DFT code, r²SCAN+U single point with density of states (26 atoms, 60 k-points, 616-point k-mesh for the density of states, spin-polarised): 96 s on 16 vCPUs (AMD EPYC)."]}}